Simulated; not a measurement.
{"step": "BC* → B* + C*", "face": "IrAl(110)", "about": "Part of a survey of atoms and small clusters of C, B, Si and P, some with N or O, which a precursor or co-reactant might leave in the thermal atomic layer deposition of IrAl on itself. The slab was cut from the crystal at rev-vdW-DF2's lattice (a = 3.006 Å), and is 6.5 Å thick, with its lowest 50% of atoms held and Al and Ir outermost. In rev-vdW-DF2 it had the lowest surface energy, by only 1 to 3%, of 8 endings of 5 low-index faces that aren't polar, each in its smallest cell, at chemical potentials midway between those of the film's equilibria with its two neighbouring solids. In rev-vdW-DF2's tests of this slab with Cl, CO and an adatom, a finer k-mesh than the energies' moved an energy of adsorption by up to 0.04 eV (2.2%), a wider cell (where the site was the same) by 0.02 eV (1.0%), and more held layers by 0.08 eV (4.1%), where the percentages are of those energies' mean size.", "method": "Plane-wave PAW DFT in our DFT code. rev-vdW-DF2 made the structures and vibrations, from starts that learned potentials proposed, and r²SCAN+rVV10, optB88-vdW and RPBE are single points on those structures. optB88-vdW is close kin to rev-vdW-DF2, so their agreement shows little, and RPBE has no dispersion, so it binds large fragments too weakly. A star marks what is adsorbed. Each fragment is alone in its cell on a clean face, where a film that grows is crowded and rough. Energies are electronic, with no zero-point energy unless they say so. The slab is Al32Ir32, with its lowest 32 atoms held, in a cell of 1.02 nm² by 20 Å, with a dipole correction. Its k-mesh is 2×2 shifted for structures and 3×3 for energies, which are extrapolated from a Gaussian smearing of 0.2 eV. Each energy had a search for lower electronic states. rev-vdW-DF2's also tested for a magnet, and the other methods have spin only where it found one. Wavenumbers are with the slab held still, so by the reduced mass the stretch of a bond to one of its atoms is too low, by up to about half where that atom is much the lighter. Reactants and products are each at their lowest found, and apart, from runs that aren't among those timed here. Atoms count as bonded within 1.22 times the sum of their covalent radii plus 0.1 Å, and hollows of different stacking aren't told apart.", "search": "The learned potential PET-MAD began 18 scans and 40 guesses with the bonds half made, and refined the lowest, which it also tried at 24 other places. Another learned potential climbed from 32 copies of the lowest tops. DFT tried 1 of the lowest paths, and a lower one may exist. Moves between sites and conformers are taken to be faster than the step. One calculator jumped between all these structures, which is the likely cause of any warning on its trajectory's energy.", "known_errors": ["Against 15 barriers of small molecules on Ru, Rh, Ir and NiAl, derived from measurements (three are those of functionals that match molecular beams, one of them RPBE), the mean absolute error was 0.41 eV (46% of the mean size) in rev-vdW-DF2, 0.50 (55%) in r²SCAN+rVV10, 0.35 (39%) in optB88-vdW and 0.16 (18%) in RPBE. On average rev-vdW-DF2 put the 7 from the gas 0.56 eV (77%) too low, the 5 splittings on the surface 0.29 eV (31%) too low and the 3 recombinations 0.28 eV (22%) too high. In rev-vdW-DF2, 29 differences between them of over 0.2 eV (0.87 on average) were 58% off, and 86% had the right sign. So rev-vdW-DF2 missed our pass mark (0.2 eV and 25%, with differences under 50% off and 85% right in sign). RPBE met it. Trends between faces are barely tested. No measured case had a halogen, a precursor or a large ligand, or was on Mo or a silicide.", "No measured case had B, Si, P, a bare cluster or a C–C scission, and the error in an energy of formation grows with each atom.", "A random 162 steps were searched again on PET-MAD alone, about three times as hard and from another seed. In rev-vdW-DF2 its top was over 0.1 eV lower (about 14% of a typical barrier) in 24, and that much higher in 11. Only 10 of the lower ones were converged saddles that lead to the products, and those were at most 0.5 eV lower.", "As a test of the program alone, VASP made r²SCAN+rVV10 single points on the same structures for 1099 steps of smaller fragments without spin. Its barriers differed from our DFT code's by a mean 0.004 eV (0.6% of their mean size), and by at most 0.03."], "outcome": "The top is a saddle that was converged on DFT's forces, with a negative curvature along its mode. DFT relaxations from its two sides gave the structures before and after it. Those could stop at 0.05 eV/Å, so either may be a shelf and no true minimum.", "top_above_the_reactants_eV": {"rev-vdW-DF2": 1.29, "r²SCAN+rVV10": 1.3, "optB88-vdW": 1.35, "RPBE": 1.42, "range": "0.13 eV, 10% of their mean size (0.06 eV without RPBE)"}, "reaction_energy_eV": {"rev-vdW-DF2": 0.22, "r²SCAN+rVV10": 0.16, "optB88-vdW": 0.29, "RPBE": 0.27, "range": "0.13 eV, 55% of their mean size (0.13 eV without RPBE)", "signs": "agree"}, "rates": {"about": "By transition-state theory, at kT/h over the highest in free energy of the top and the two sides, with no tunnelling, diffusion or count of equivalent paths. Where two fragments meet, a constant is per site, and is to be multiplied by both coverages. The adsorbate's atoms vibrate harmonically on a rigid slab, with imaginary modes and those under 50 cm⁻¹ raised to that, which understates the entropy of what is loosely bound.", "°C": [200, 300, 400], "forward": {"rev-vdW-DF2_zero_point_change_to_the_top_eV": -0.06, "rev-vdW-DF2_prefactor_over_the_top_at_300_°C_per_s": "1.1e+13", "log10_rate_constant_per_s": {"rev-vdW-DF2": [-0.1, 2.3, 3.9], "r²SCAN+rVV10": [-0.2, 2.2, 3.8], "optB88-vdW": [-0.7, 1.7, 3.5], "RPBE": [-1.5, 1.1, 2.9], "range": [1.4, 1.2, 1.0], "range_without_RPBE": [0.6, 0.6, 0.4]}}, "backward": {"rev-vdW-DF2_zero_point_change_to_the_top_eV": -0.03, "rev-vdW-DF2_prefactor_over_the_top_at_300_°C_per_s": "6.6e+12", "log10_rate_constant_per_s": {"rev-vdW-DF2": [1.7, 3.7, 5.1], "r²SCAN+rVV10": [0.9, 3.0, 4.5], "optB88-vdW": [1.8, 3.7, 5.1], "RPBE": [0.8, 3.0, 4.4], "range": [1.0, 0.7, 0.7], "range_without_RPBE": [0.9, 0.7, 0.6]}}}, "in_rev-vdW-DF2": {"apart": {"BC*": "B to 2 Al and 1 Ir; C to 2 Al and 1 Ir", "B*": "B to 2 Al and 2 Ir", "C*": "C to 2 Al and 2 Ir"}, "along_the_path": {"before": {"eV_against_the_top_on_the_structures_mesh": -0.97, "parting_B1–C2_Å": 1.47, "bonded": "B to 1 Al and 2 Ir; C to 2 Al and 1 Ir"}, "top": {"eV_against_the_top_on_the_structures_mesh": 0.0, "parting_B1–C2_Å": 2.19, "bonded": "B to 1 Al and 2 Ir; C to 2 Al and 2 Ir"}, "after": {"eV_against_the_top_on_the_structures_mesh": -0.44, "parting_B1–C2_Å": 3.02, "bonded": "B to 2 Al and 2 Ir; C to 2 Al and 3 Ir"}}, "at_the_top": {"bonds_to_the_slab_Å": {"B1–Ir(s)": [1.99, 1.99], "B1–Al(s)": [2.22], "C2–Al(s)": [1.94, 1.96], "C2–Ir(s)": [2.17, 2.19]}, "bader_charge_e": -1.4, "bader_charges_e": {"B1": 0.15, "C2": -1.55}, "work_function_eV": {"clean": 5.22, "with_it": 5.04}, "d_band_centre_of_the_bonded_atoms_when_clean_eV": -1.69, "largest_move_of_a_slab_atom_Å": 0.56, "wavenumbers_cm-1": "257i 236 438 586 598 739", "structure_Å": "B1 0.00 0.00 1.01; C2 -0.57 2.00 0.30; Al(s) -1.94 0.63 0.13; Ir(s) 1.23 0.93 -0.24; Ir(s) -0.53 -1.53 -0.15; Al(s) 0.51 3.62 0.14; Ir(s) -2.24 3.31 -0.24"}}, "run_times": ["a search for a fragment's poses with the learned potential PET-MAD (66 atoms): 135 s on 16 vCPUs (Intel Xeon).", "a search for a step's saddles with the learned potential PET-MAD (66 atoms): 513 s on 16 vCPUs (AMD EPYC).", "rev-vdW-DF2 search for a saddle and its ends in our DFT code, with the learned potential PET-MAD choosing the steps (66 atoms): 602 s on 16 vCPUs (Intel Xeon).", "rev-vdW-DF2 relaxation of a slab in our DFT code (64 atoms): 18 s on 16 vCPUs (AMD EPYC).", "rev-vdW-DF2 single point on a slab in our DFT code, with a search for lower electronic states, 3 runs (64 to 66 atoms): 11 to 136 s each on 16 vCPUs (AMD EPYC).", "r²SCAN+rVV10 single point on a slab in our DFT code, with a search for lower electronic states, 2 runs (64 to 66 atoms): 68 to 265 s each on 16 vCPUs (AMD EPYC, Intel Xeon).", "optB88-vdW single point on a slab in our DFT code, with a search for lower electronic states, 2 runs (64 to 66 atoms): 19 to 95 s each on 16 vCPUs (AMD EPYC, Intel Xeon).", "RPBE single point on a slab in our DFT code, with a search for lower electronic states, 2 runs (64 to 66 atoms): 17 to 69 s each on 16 vCPUs (AMD EPYC, Intel Xeon).", "searches for saddles and their ends with a learned potential, and not DFT (66 atoms): 18 s on one shared H100.", "rev-vdW-DF2 force constants of an adsorbate by finite differences in our DFT code (66 atoms): 116 s on 16 vCPUs (AMD EPYC)."]}